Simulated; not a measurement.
{"formula": "BaMo3O10", "space_group": "P2_1/c", "property": "Seebeck coefficient against doping and temperature", "of": {"carriers": "holes"}, "method": {"name": "Boltzmann equation at a constant relaxation time, on HSE06's bands with spin–orbit coupling, as our own script fitted them to its levels and r²SCAN's", "program": "The DFT code and BoltzTraP2 26.3.1", "known_error": "In our only tests with gaps over 1 eV in r²SCAN, on three oxides and TiCoSb, whose gaps reach 2.2 eV, it fell short of all 14 measured coefficients, typically by a third. Our checks add no k-points between the lines that a note describes, so a value can occasionally be off by several times what they show, above all where many bands cross near an edge, as in a supercell."}, "notes": ["Each mass is that of one parabolic band with as many holes and the same conductivity or Seebeck coefficient.", "The values without an axis are for grains of all orientations side by side. In so low a symmetry the axes are the conductivity's principal ones, which are found anew at each doping and temperature.", "While one sign of carrier conducts, the coefficient depends on how the relaxation time changes with energy, and not on its length. The second set of values has scattering in proportion to the density of states, which in doped crystals missed measurements by more, nearly always falling short, and sometimes had the wrong sign.", "The highest power factor is sought among the dopings of 10¹⁷ to 10²¹ per cm³ that give the coefficient the carriers' own sign, and leave the Fermi level within 0.5 eV of the gap.", "Doping only moves the Fermi level in the static crystal's bands, which is crude at 10²¹ per cm³. Phonon drag and polarons are left out, and whether the crystal can be so doped or so heated isn't calculated.", "The remaining notes are on the crystal's structure and ground state.", "The gap in r²SCAN is typically 20 to 30% too narrow, by our tests."], "caution": "Some of these results are doubtful; see the notes after them.", "structure": {"cell": {"a": 7.063, "b": 7.571, "c": 15.136, "beta": 106.34}, "sites": [["Ba", "4e", 0.1779, 0.1276, 0.3165], ["Mo", "4e", 0.2817, 0.1371, 0.6002], ["Mo", "4e", 0.3296, 0.6474, 0.6348], ["Mo", "4e", 0.3479, 0.6276, 0.4148], ["O", "4e", 0.1068, 0.1468, 0.6607], ["O", "4e", 0.111, 0.6113, 0.6617], ["O", "4e", 0.1464, 0.1297, 0.4877], ["O", "4e", 0.189, 0.6153, 0.3066], ["O", "4e", 0.1961, 0.636, 0.4909], ["O", "4e", 0.3439, 0.6127, 0.1195], ["O", "4e", 0.3663, 0.1205, 0.1149], ["O", "4e", 0.4318, 0.1128, 0.929], ["O", "4e", 0.4332, 0.6394, 0.9157], ["O", "4e", 0.4953, 0.135, 0.7577]], "relaxed_in": "r²SCAN", "starting_structure": "a calculated one from the Materials Project"}, "values": {"net_doping_per_cm3": [1e+18, 1e+19, 1e+20, 1e+21], "seebeck_coefficient_microvolt_per_K": {"300 K": [782, 584, 385, 186], "600 K": [823, 625, 426, 226], "900 K": [854, 656, 457, 258]}, "seebeck_coefficient_with_scattering_by_density_of_states_microvolt_per_K": {"300 K": [769, 570, 373, 185], "600 K": [828, 630, 431, 233], "900 K": [858, 659, 461, 262]}, "seebeck_coefficient_by_axis_microvolt_per_K": {"best conducting": {"300 K": [null, null, null, null], "600 K": [null, null, null, null], "900 K": [null, null, null, null]}, "second": {"300 K": [804, 606, 408, 211], "600 K": [854, 656, 458, 259], "900 K": [885, 686, 488, 290]}, "third": {"300 K": [752, 554, 355, 158], "600 K": [823, 625, 427, 231], "900 K": [872, 674, 476, 280]}}, "conductivity_over_relaxation_time_1e18_per_ohm_m_s": {"300 K": [0.0017, 0.017, 0.17, null], "600 K": [null, null, null, null], "900 K": [null, null, null, null]}, "conductivity_over_relaxation_time_by_axis_1e18_per_ohm_m_s": {"best conducting": {"300 K": [null, null, null, null], "600 K": [null, null, null, null], "900 K": [null, null, null, null]}, "second": {"300 K": [0.001, 0.01, 0.099, 0.94], "600 K": [0.00081, 0.0081, 0.081, 0.79], "900 K": [0.00073, 0.0073, 0.073, 0.72]}, "third": {"300 K": [0.00065, 0.0065, 0.064, 0.53], "600 K": [0.00038, 0.0038, 0.037, 0.34], "900 K": [0.0003, 0.003, 0.03, 0.29]}}, "fermi_level_below_the_valence_band_top_eV": {"300 K": [-0.19, -0.13, -0.07, 0.0], "600 K": [-0.42, -0.3, -0.18, -0.05], "900 K": [-0.66, -0.48, -0.3, -0.12]}, "conductivity_mass_in_electron_masses": {"300 K": [16, 16, 17, null], "600 K": [null, null, null, null], "900 K": [null, null, null, null]}, "seebeck_mass_in_electron_masses": {"300 K": [9.4, 9.4, 9.3, 8.5], "600 K": [6.4, 6.4, 6.4, 6.0], "900 K": [5.4, 5.4, 5.4, 5.2]}, "highest_power_factor_over_relaxation_time_1e10_W_per_m_K2_s": {"300 K": null, "600 K": null, "900 K": null}, "doping_at_that_power_factor_per_cm3": {"300 K": null, "600 K": null, "900 K": null}, "seebeck_coefficient_at_that_power_factor_microvolt_per_K": {"300 K": null, "600 K": null, "900 K": null}, "gap_of_these_bands_eV": 3.76}, "ground_state": {"method": "r²SCAN", "program": "dft", "energy_above_hull_meV_per_atom": 6, "magnetic_order": "none"}, "notes_on_the_results": {"notes": ["The holes are so heavy that they may hop rather than move in bands, which the calculation assumes.", "The bands are r²SCAN's, corrected by a fit to HSE06's own levels at 34 k-points. Near the edges the fit misses a point that is left out of it by about 6 meV, on average.", "The bands have a gap of 3.76 eV, against a gap of 2.75 eV in r²SCAN with spin–orbit coupling.", "The sums count the calculated bands' states within 1.2 eV of the band edges, with BoltzTraP2's limit on the Fermi function's argument (fd._FD_XMAX) set to 60. For the second set, our script finds the mean squared velocity at each energy in bins of 0.005 meV, on up to eight randomly shifted k-meshes.", "BoltzTraP2 interpolated the bands from 575 k-points that symmetry leaves distinct, and misses further points near the edges by about 1 meV. The crystal's lattice planes lie up to 14.5 Å apart, so each k-point near a band edge was put on a line of 16 across the zone, at right angles to those planes. As a check, the sums were repeated with lines of half as many, and with a Fourier series that is smoother from one line to the next, each time with other random shifts. That changes the given tables of Seebeck coefficients and conductivities by 5% or less, with a coefficient's size taken as at least 86 μV/K and at most 500. Any that it changes by over 5%, or doesn't give, is null, as is an axis's coefficient wherever its conductivity is. So is any mass or power factor that rests on one, or itself changes by over 10%, or whose best doping isn't settled.", "The remaining notes are on the crystal's structure and ground state.", "The crystal's relaxation began in space group P2_1 with 56 atoms in the primitive cell, and ended within 0.03 Å of the higher symmetry of space group P2_1/c."]}, "run_times": {"this_property": ["r²SCAN+SOC single point with band energies, 9 runs (56 atoms, 18 k-points): from 66 s (bands at 4 k-points) to 4.6 min (bands at 29 k-points) on 16 vCPUs (AMD EPYC), summing to 23 min.", "Gaussian-process model of a hybrid's correction to the bands, 3 runs: 1 to 2 s each on 4 vCPUs (AMD EPYC), summing to 5 s.", "HSE06+SOC single point with band energies, 5 runs (56 atoms, 9 k-points, bands at 6 k-points, light settings): 13 to 16 min each on 32 vCPUs (Intel Xeon), summing to 72 min.", "r²SCAN+SOC single point with band energies, 13 runs (56 atoms, 18 k-points): from 3.9 min to 12 min (both of those: bands at 33 k-points) on 16 vCPUs (Intel Xeon), summing to 93 min.", "BoltzTraP2, band interpolation and Boltzmann transport, 3 runs (56 atoms, 50 bands): from 17 s (291 irreducible k-points) to 36 s (575 irreducible k-points) on 4 vCPUs (AMD EPYC), summing to 82 s.", "Together these used 69 vCPU-hours."]}}